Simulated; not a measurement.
{"formula": "Zr4CP2N", "space_group": "P-3m1", "property": "relaxed structure and formation energy", "method": {"name": "r²SCAN", "program": "dft", "known_error": "On compounds other than oxides and halides in our tests, it missed measured formation enthalpies by 0.06 eV per atom and volumes by 1.6% on average. Its competing phases and elements may have used any of our builds. Put on one zero, their energies agreed within 0.13 meV per atom in nine of ten, but about one magnetic run in fifty ended in another state."}, "notes": ["A learned potential took the relaxation's first steps, and DFT finished it. No distortion of lower symmetry was looked for, except any that an order of spins or orbitals brings, so the crystal may be unstable against one.", "The hull is built from a list of measured and predicted phases of these elements, in the same method. Most of those were relaxed by a learned potential and then loosely by DFT, which in a few left the potential's cell as it was.", "In our tests the cohesive energies of 22 transition metals missed by 0.4 eV per atom on average, and a compound carries its elements' errors in proportion.", "The states at the Fermi level are averaged over about 0.1 eV.", "A label such as Zr1 counts that element's sites, in the structure's order.", "Our list of phases has no other structure of this formula, so none was compared."], "structure": {"cell": {"a": 3.443, "c": 12.084}, "sites": [["Zr", "2d", "1/3", "2/3", 0.1051], ["Zr", "2d", "1/3", "2/3", 0.3982], ["C", "1a", 0, 0, 0], ["P", "2d", "1/3", "2/3", 0.7463], ["N", "1b", 0, 0, 0.5]], "relaxed_in": "r²SCAN", "before_relaxation": {"source": "a calculated one from the Open Quantum Materials Database", "space_group": "P-3m1", "cell": {"a": 3.438, "c": 12.171}, "sites": [["Zr", "2d", "1/3", "2/3", 0.1048], ["Zr", "2d", "1/3", "2/3", 0.3981], ["C", "1a", 0, 0, 0], ["P", "2d", "1/3", "2/3", 0.747], ["N", "1b", 0, 0, 0.5]]}}, "values": {"formation_energy_eV_per_atom": -1.45, "energy_above_hull_meV_per_atom": 96, "cohesive_energy_eV_per_atom": 6.69, "band_gap_eV": 0.0, "states_at_fermi_level_per_eV_per_atom": 0.38, "unenhanced_sommerfeld_coefficient_mJ_per_K2_per_mol_of_atoms": 0.89, "density_g_per_cm3": 6.06, "volume_Å3_per_atom": 15.51, "magnetic_order": "none", "dimensions_of_bonding": 3, "is_polar": false, "nearest_neighbours_Å": {"Zr–N": 2.34, "Zr–C": 2.36, "Zr–P": 2.65}, "neighbours": {"Zr1": "3 C at 2.36 Å, 3 P at 2.68 Å and 10 Zr (3 at 3.23, 6 at 3.44 and 1 at 3.54 Å) [ZrC₃P₃ octahedron, angles 80 to 94°]", "Zr2": "3 N at 2.34 Å, 3 P at 2.65 Å and 10 Zr (3 at 3.16, 6 at 3.44 and 1 at 3.54 Å) [ZrN₃P₃ octahedron, angles 81 to 95°]", "C": "6 Zr at 2.36 Å", "P": "6 Zr (3 at 2.65 and 3 at 2.68 Å)", "N": "6 Zr at 2.34 Å"}, "lowest_mixture_of_other_formulas": [{"formula": "ZrP", "space_group": "P6_3/mmc", "share_of_atoms": 0.5, "formation_energy_eV_per_atom": -1.557, "structure_is_from": "the Materials Project"}, {"formula": "Zr2CN", "space_group": "I4_1/amd", "share_of_atoms": 0.5, "formation_energy_eV_per_atom": -1.534, "structure_is_from": "our own calculations"}], "energy_above_that_mixture_meV_per_atom": 96}, "notes_on_the_results": {"notes": ["Through its 3 C and 3 P, Zr1 shares a face with 1 Zr, edges with 9 Zr, and corners with 9 Zr (Zr–C/P–Zr 136 to 180°). Through its 3 P and 3 N, Zr2 shares a face with 1 Zr, edges with 9 Zr, and corners with 9 Zr (Zr–N/P–Zr 136 to 180°).", "The formation energy is relative to ω-Zr (lower in r²SCAN than its usual form), graphite, black P (measured enthalpies usually start from red P or else from white P, which lies higher) and N₂ molecules.", "No lower state came from starting with parallel spins."]}, "run_times": {"relaxation_and_ground_state": ["The learned potential PET-MAD, first guess at the structure, which DFT may not use (8 atoms): 15 s on 4 vCPUs (AMD EPYC).", "r²SCAN single point, 5 runs (8 atoms): from 5 s (300 k-points, light settings) to 17 s (784 k-points) on 4 vCPUs (Intel Xeon), summing to 54 s.", "r²SCAN relaxation (8 atoms, 363 k-points, 5 steps): 6 s on 16 vCPUs (Intel Xeon).", "r²SCAN single point with band energies (8 atoms, 450 k-points, bands at 182 k-points): 10 s on 16 vCPUs (Intel Xeon).", "Together these used 8.9 vCPU-minutes."]}}